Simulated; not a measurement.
{"formula": "RbAl(SO4)2", "space_group": "P-3m1", "property": "refractive index and optical absorption", "method": {"name": "r²SCAN by independent particles, moved to HSE06's gap, without excitons, local fields, phonons or spin–orbit coupling", "program": "dft", "known_error": "In our tests on 54 crystals with direct gaps over 1.2 eV, it missed the refractive index measured below the gap by 3% on average, while Abbe numbers were about a quarter too high, and absorption near the edge was often only half the measured."}, "notes": ["The onsets share the error of HSE06's gap. In our tests on 19 crystals other than halides to which it gave over 6 eV, HSE06 missed the measured gap, mostly an edge of absorption, by 0.65 eV on average, and was usually too narrow.", "The remaining notes are on the crystal's structure and ground state.", "The gap in r²SCAN is typically 20 to 30% too narrow, by our tests."], "structure": {"cell": {"a": 4.993, "c": 7.994}, "sites": [["Rb", "1a", 0, 0, 0], ["Al", "1b", 0, 0, 0.5], ["S", "2d", "1/3", "2/3", 0.297], ["O", "2d", "1/3", "2/3", 0.1159], ["O", "6i", 0.1727, 0.8273, 0.359]], "relaxed_in": "r²SCAN", "starting_structure": "a calculated one from the Materials Cloud three-dimensional crystals database, as copied in the data set Massive Atomic Diversity"}, "values": {"refractive_index_at_long_wavelengths": 1.53, "electronic_permittivity": 2.33, "refractive_index_at_589_nm": 1.53, "refractive_index_at_589_nm_by_polarisation": {"across c": 1.53, "along c": 1.54}, "birefringence_at_long_wavelengths": 0.008, "birefringence_at_589_nm": 0.009, "abbe_number": 91, "onset_of_direct_absorption_at_1_per_μm_eV": 9.17, "onset_above_band_gap_eV": 1.49, "onset_of_direct_absorption_at_10_per_μm_eV": 9.78, "direct_absorption_at_589_nm_per_μm": 0, "efficiency_of_an_ideal_solar_cell_0.5_μm_thick_by_direct_absorption_percent": 0.0}, "ground_state": {"method": "r²SCAN", "program": "dft", "energy_above_hull_meV_per_atom": 35, "magnetic_order": "none"}, "notes_on_the_results": {"notes": ["Every transition is moved up by 1.19 eV, which makes the least direct gap 7.68 eV, as in HSE06. That is also its band gap.", "The transition across r²SCAN's least direct gap, at Γ, is forbidden or nearly so: its Kane energy 2|p|²/m is under 0.01 eV. The first transition at that point whose mean Kane energy is 1 eV or more lies 1.94 eV higher.", "Direct absorption that is under 1 per μm, but can still matter in a thick piece, begins at the least direct gap of 7.68 eV.", "The polarisations' onsets lie close together: their spread, from where one reaches 1 per μm to where all do, is 0.03 eV.", "Up to 15 eV, the mean ε₂, smoothed, has peaks of 2.3 at 10.7 eV, 2.9 at 11.9 eV, 2.4 at 13.6 eV and 2.5 at 14.2 eV.", "The remaining notes are on the crystal's structure and ground state.", "The crystal lies 35 meV per atom above another structure of this formula, one from OQMD in space group P-3."]}, "run_times": {"this_property": ["HSE06 single point with band energies (12 atoms, 36 k-points, bands at 4 k-points): 16 s on 16 vCPUs (AMD EPYC).", "r²SCAN single point with independent-particle optics, 2 runs (12 atoms, 144 k-points): 10 s (1 k-point for the optics, 26 empty bands) and 4.6 min (40 empty bands) on 4 vCPUs (AMD EPYC).", "Together these used 23 vCPU-minutes."]}}